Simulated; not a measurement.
{"formula": "UNi5Ge3", "space_group": "Pnma", "property": "relaxed structure and formation energy", "method": {"name": "r²SCAN", "program": "dft", "known_error": "On compounds of Pa to Cm in our tests, with or without rVV10, it missed over 50 measured formation enthalpies by 0.07 to 0.08 eV per atom and 147 volumes by 2.2% on average. Its competing phases and elements may have used any of our builds. Put on one zero, their energies agreed within 0.13 meV per atom in nine of ten, but about one magnetic run in fifty ended in another state."}, "notes": ["A learned potential took the relaxation's first steps, and DFT finished it. No distortion of lower symmetry was looked for, except any that an order of spins or orbitals brings, so the crystal may be unstable against one.", "The values with spin–orbit coupling rest on a further run, with no atom moved and the spins started along c. All the others leave it out. With Pa to Cm we haven't tested the coupling's effect on the formation energy against measurement, and it can differ much between functionals and between programs.", "The hull is built from a list of measured and predicted phases of these elements, in the same method. Most of those were relaxed by a learned potential and then loosely by DFT, which in a few left the potential's cell as it was.", "In our tests the cohesive energies of 22 transition metals missed by 0.4 eV per atom on average, and a compound carries its elements' errors in proportion.", "In our tests the cohesive energies of Th to Cm missed by up to 1 eV per atom.", "The states at the Fermi level are averaged over about 0.1 eV.", "A label such as Ni1 counts that element's sites, in the structure's order.", "Our list of phases has no other structure of this formula, so none was compared.", "A partly filled 5f shell has several states in r²SCAN, and a calculation can end in one that is up to 0.1 eV per atom above the lowest, with another gap and another ranking of the magnetic orders. In our tests, r²SCAN's volumes for metals with moments on uranium ran from 4% too small to 7% too large.", "The moments on uranium are the spins alone, without the orbital moment, which opposes the spin and is usually as large or larger. The real moments on uranium, and their order, may be quite different, and in many such metals they vanish.", "Uranium has no stable isotope, so this crystal is radioactive.", "DFT can miss strong correlation in the 5f bands of uranium, so the real states at the Fermi level may be quite different.", "r²SCAN can give a metal moments that are too large, or that the real one lacks, and can choose the wrong order."], "values": {"formation_energy_eV_per_atom": -0.397, "energy_above_hull_meV_per_atom": 10, "cohesive_energy_eV_per_atom": 4.88, "band_gap_eV": 0.0, "states_at_fermi_level_per_eV_per_atom": 0.7, "unenhanced_sommerfeld_coefficient_mJ_per_K2_per_mol_of_atoms": 1.65, "density_g_per_cm3": 9.98, "volume_Å3_per_atom": 13.85, "magnetic_order": "antiferromagnetic", "kind_of_order_is_decided_in_this_method": true, "net_moment_μB_per_formula_unit": 0.0, "formation_energy_with_spin_orbit_eV_per_atom": -0.4, "band_gap_with_spin_orbit_eV": 0.0, "states_at_fermi_level_with_spin_orbit_per_eV_per_atom": 0.72, "dimensions_of_bonding": 3, "is_polar": false, "nearest_neighbours_Å": {"Ni–Ge": 2.32, "U–Ni": 2.94}, "neighbours": {"U": "11 Ni at 2.94 to 3.35 Å and 6 Ge (2 at 2.98, 2 at 3.01 and 2 at 3.03 Å)", "Ni1": "4 Ge (1 at 2.32, 1 at 2.38 and 2 at 2.39 Å), 5 Ni (3 at 2.53 and 2 at 2.57 Å) and 1 U at 3.06 Å", "Ni2": "5 Ge (1 at 2.33, 2 at 2.49 and 2 at 2.54 Å), 8 Ni at 2.53 to 3.14 Å and 1 U at 3.23 Å", "Ni3": "4 Ge (1 at 2.33, 1 at 2.34 and 2 at 2.38 Å), 5 Ni (1 at 2.61, 2 at 2.73 and 2 at 3.04 Å) and 3 U (1 at 3.03 and 2 at 3.13 Å)", "Ni4": "4 Ge (2 at 2.41 and 2 at 2.45 Å), 5 Ni (1 at 2.61, 2 at 2.73 and 2 at 2.82 Å) and 3 U (2 at 2.94 and 1 at 3.30 Å)", "Ni5": "4 Ge (1 at 2.33, 1 at 2.43 and 2 at 2.44 Å), 5 Ni (2 at 2.57, 1 at 2.64 and 2 at 2.70 Å) and 3 U (2 at 3.33 and 1 at 3.35 Å) [1 more Ni at 3.19 Å]", "Ge1": "7 Ni at 2.33 to 2.45 Å and 2 U at 3.03 Å", "Ge2 and Ge3": "7 Ni at 2.32 to 2.54 Å, 1 Ge at 2.93 Å and 2 U at 2.98 to 3.01 Å"}, "shortest_distances_of_other_pairs_Å": {"U–U": 3.9}, "lowest_mixture_of_other_formulas": [{"formula": "UNi2Ge2", "space_group": "P4/nmm", "share_of_atoms": 0.556, "formation_energy_eV_per_atom": -0.536, "structure_is_by_analogy": true}, {"formula": "Ni3Ge", "space_group": "Pm-3m", "share_of_atoms": 0.444, "formation_energy_eV_per_atom": -0.244, "structure_is_from": "the Materials Project"}], "energy_above_that_mixture_meV_per_atom": 10}, "measured": ["Measured at an unlisted temperature: a = 19.140 Å, b = 3.916 Å and c = 6.746 Å (Perricone and Noël, Journal of Alloys and Compounds 346, 57, 2002; COD 1531953). The relaxed volume is 1.4% smaller. In the measured cell, the relaxed fractional coordinates put every atom within 0.16 Å of its measured place.", "Measured: volume 14.04 Å³/atom (diffraction)."], "structure": {"cell": {"a": 19.138, "b": 3.898, "c": 6.685}, "sites": [["U", "4c", 0.1454, 0.25, 0.1211], ["Ni", "4c", 0.0158, 0.25, 0.3879], ["Ni", "4c", 0.1119, 0.25, 0.6483], ["Ni", "4c", 0.2906, 0.25, 0.939], ["Ni", "4c", 0.3019, 0.25, 0.3285], ["Ni", "4c", 0.4957, 0.25, 0.6389], ["Ge", "4c", 0.2336, 0.25, 0.6308], ["Ge", "4c", 0.4125, 0.25, 0.9142], ["Ge", "4c", 0.4277, 0.25, 0.3504]], "relaxed_in": "r²SCAN", "before_relaxation": {"source": "a measured one from the Crystallography Open Database", "space_group": "Pnma", "cell": {"a": 19.14, "b": 3.916, "c": 6.746}, "sites": [["U", "4c", 0.1454, 0.25, 0.1206], ["Ni", "4c", 0.015, 0.25, 0.3839], ["Ni", "4c", 0.1109, 0.25, 0.6441], ["Ni", "4c", 0.2906, 0.25, 0.9164], ["Ni", "4c", 0.3003, 0.25, 0.3059], ["Ni", "4c", 0.4963, 0.25, 0.6341], ["Ge", "4c", 0.2338, 0.25, 0.608], ["Ge", "4c", 0.4129, 0.25, 0.9106], ["Ge", "4c", 0.4249, 0.25, 0.3508]]}}, "notes_on_the_results": {"notes": ["The formation energy is relative to α-U, ferromagnetic fcc Ni and diamond Ge.", "The UNi₂Ge₂ in the mixture lies 13 meV per atom below a measured form, which is in space group I4/mmm (COD 1540359).", "The relaxed crystal is itself among the listed phases, one from the Materials Project, and the Materials Project or the COD lists a sample in its space group."]}, "run_times": {"relaxation_and_ground_state": ["The learned potential PET-OMat, first guess at the structure, which DFT may not use (36 atoms): 12 s on 4 vCPUs (AMD EPYC).", "r²SCAN single point (36 atoms, 18 k-points, spin-polarised): 11 min on 4 vCPUs (Intel Xeon).", "r²SCAN single point, 11 runs (spin-polarised): from 4.5 min (36 atoms, 100 k-points, light settings) to 39 min (72 atoms, 40 k-points, light settings) on 16 vCPUs (Intel Xeon), summing to 2.6 h.", "r²SCAN relaxation, 2 runs (spin-polarised): 42 min (36 atoms, 80 k-points, 9 steps) and 74 min (72 atoms, 40 k-points, 6 steps) on 16 vCPUs (Intel Xeon).", "r²SCAN single point, 10 runs: from 43 s (36 atoms, 100 k-points, light settings) to 19 min (72 atoms, 50 k-points, spin-polarised, light settings) on 16 vCPUs (Intel Xeon), summing to 84 min.", "r²SCAN relaxation, with its SCF unconverged, 4 runs (72 atoms, 40 k-points, spin-polarised): 30 min to 2.1 h each on 16 vCPUs (Intel Xeon), summing to 5.4 h.", "r²SCAN relaxation, out of memory, 3 runs (72 atoms, 40 k-points, spin-polarised): 9 to 11 s each on 32 vCPUs (Intel Xeon), summing to 31 s.", "r²SCAN relaxation, unfinished (72 atoms, 40 k-points, spin-polarised): 5.0 h on 16 vCPUs (Intel Xeon).", "r²SCAN single point with band energies (72 atoms, 100 k-points, bands at 84 k-points, spin-polarised): 17 min on 16 vCPUs (Intel Xeon).", "r²SCAN single point with density of states (72 atoms, 30 k-points, 240-point k-mesh for the density of states, spin-polarised): 7.0 min on 16 vCPUs (Intel Xeon).", "r²SCAN+SOC single point with density of states (72 atoms, 30 k-points, 240-point k-mesh for the density of states): 33 min on 16 vCPUs (Intel Xeon).", "Together these used 278 vCPU-hours."]}}